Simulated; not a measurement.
{"formula": "La2ScAl2", "space_group": "P4/mbm", "property": "Bader charges", "method": {"name": "r²SCAN, with Bader's analysis of the density", "program": "our DFT code", "known_error": "In our tests on over 100 crystals, our DFT code's and VASP's mean charges of an element differed by 0.01 e in the median, and by about 0.3 e at most, in perchlorates, where our DFT code's match a calculation with all the electrons."}, "notes": ["A Bader charge is not an oxidation state: in a salt it's usually smaller, and in an alloy it also counts how the atoms share the space.", "Our own script averages the atoms' charges, and gives any maximum of the density on a bond between two like atoms of a non-metal or metalloid to those atoms.", "Electrons between the atoms, as in an electride, count as an atom's unless the density has a maximum there."], "values": {"mean_charges_e": {"La": 1.1, "Sc": 0.84, "Al": -1.52}, "mean_basin_volumes_Å3": {"La": 27.4, "Sc": 22.2, "Al": 33.2}}, "structure": {"cell": {"a": 7.792, "c": 4.726}, "sites": [["La", "4g", 0.1747, 0.6747, 0], ["Sc", "2b", 0, 0, 0.5], ["Al", "4h", 0.3783, 0.8783, 0.5]], "relaxed_in": "r²SCAN", "starting_structure": "a calculated one from the Alexandria database"}, "ground_state": {"method": "r²SCAN", "program": "our DFT code", "energy_above_hull_meV_per_atom": 100, "magnetic_order": "none"}, "run_times": {"this_property": ["Our DFT code, r²SCAN single point with Bader charges (10 atoms, 300 k-points): 30 s on 4 vCPUs (AMD EPYC)."]}}